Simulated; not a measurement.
{"material": "Pt(111) on SrO(001) (rock salt structure)", "family": "metal films on oxides and halides", "design": {"metal": "Pt(111)", "substrate": "SrO(001)"}, "interface": "Pt(111) on SrO(001) (rock salt structure)", "metal_structure": "fcc", "model": "A clean film on a clean face, at 0 K. It is strained to a common cell with at least six of its atoms to a layer, and never to a smaller one or a multiple of that, even where the two lattices match, so it usually meets the face at many different sites. The work of adhesion is the work to part them, or twice the metal's surface energy if that is less. The contact angle follows from it by the Young–Dupré equation.", "method": "r²SCAN+rVV10 with PAW at 450 eV, in the DFT code. The learned potential PET-MAD searched for the face's reconstruction and the film's placing, and DFT relaxed the lowest that it found, with the ceramic's lower half held and the film's outer layers rigid. There is no dipole correction. Each material's crystal and surface energy, and an insulator's band edges, were calculated once beforehand, and aren't among this design's timed runs.", "check_against_measurements": {"summary": "The work of adhesion was compared with published wetting, mostly read at second hand (Harding 1970, Ogino 1973, Li 1992, Gladkikh 2015, and others). Nearly all is of liquid drops, whose works were divided by 0.78, the median ratio of the liquids' measured tensions to the calculated surface energies. On 46 pairs, changes were 0.73 J/m² off, against 0.84 for predicting none, but changes of substrate alone were no better than predicting none, and Fe, Co and Ni on silica came out about 1 J/m² too low. So the least change is supported only for a change of metal. A single contact angle, fitted to all pairs, does better, at 0.60. Pairs that reacted in the laboratory were left out, though some are allowed here, such as Ti on MgO. The angle was not scored, and the height and the barrier are unchecked. Three pairs that were found later, on Y₂O₃ and BaTiO₃, were missed by 0.4 to 0.6 J/m², and leave those figures nearly as they are. Only 16 of the listed crystals were compared, so the rest are unchecked, as are films of Sb, Bi and compounds.", "properties": {"work of adhesion": {"bar": "missed, with an error in a change of 0.73 J/m² where at most 0.45 was allowed, and 73% of signs right where 80% were needed", "least_change_taken_as_resolved": "0.8 J/m²"}}, "failed": {"a work of adhesion's change between two substrates": "an error in a change of 0.68 J/m², against a bar of 0.45 and 0.60 for predicting no change"}}, "work_of_adhesion_J_per_m2": 1.18, "work_to_part_J_per_m2": 1.18, "work_to_part_before_sides_relax_J_per_m2": 1.69, "work_to_part_by_PET_MAD_J_per_m2": 0.82, "given_back_as_sides_relax_J_per_m2": {"film": 0.29, "ceramic": 0.22}, "contact_angle_degrees": 116, "metal_surface_energy_J_per_m2": 2.1, "ceramic_surface_energy_mean_of_both_faces_J_per_m2": 0.76, "first_layer_above_highest_ceramic_atom_angstrom": 2.57, "first_layer_to_nearest_ceramic_atom": {"Pt–O": {"least_angstrom": 2.1, "mean_angstrom": 3.3, "film_atoms": 12, "film_atoms_near_the_least": 2, "near_means_within_angstrom": 0.35}, "Pt–Sr": {"least_angstrom": 3.04, "mean_angstrom": 3.26, "film_atoms": 12, "film_atoms_near_the_least": 8, "near_means_within_angstrom": 0.35}}, "in_the_top_angstrom_of_a_cell_of_the_bare_face": "1 Sr and 1 O", "area_angstrom2": 79.3, "film_principal_strains": [0.0296, -0.0386], "angle_as_laid_between_film_shortest_in_plane_bond_and_face_shortest_repeat_degrees": 0.0, "k_mesh": [3, 3, 1], "electron_barrier_with_HSE06_edges_eV": 3.19, "ceramic_HSE06_gap_on_its_mesh_eV": 4.79, "barrier_range_over_the_middle_atoms_eV": 0.62, "barrier_definition": "The bulk's HSE06 conduction edge, lined up on the electrostatic potential at the slab's middle atoms, less the slab's r²SCAN+rVV10 Fermi level. The range is the span of those atoms' line-ups. That span is between single sites of a thin, relaxed slab, and isn't the mean's error. In 173 test designs the innermost atoms alone moved the mean by at most about 0.25 eV.", "bulk_HSE06_and_r2SCAN_edges_seconds_on_16_CPUs": 6, "structure_relaxed_by_PET_MAD": {"cell_angstrom": [[3.635, 7.269, 0.0], [-7.269, 7.269, 0.0], [0.0, 0.0, 28.589]], "elements": ["O", "O", "O", "O", "O", "O", "Sr", "Sr", "Sr", "Sr", "Sr", "Sr", "O", "O", "O", "O", "O", "O", "Sr", "Sr", "Sr", "Sr", "Sr", "Sr", "O", "O", "O", "O", "O", "O", "Sr", "Sr", "Sr", "Sr", "Sr", "Sr", "O", "O", "O", "O", "O", "O", "Sr", "Sr", "Sr", "Sr", "Sr", "Sr", "Pt", "Pt", "Pt", "Pt", "Pt", "Pt", "Pt", "Pt", "Pt", "Pt", "Pt", "Pt", "Pt", "Pt", "Pt", "Pt", "Pt", "Pt", "Pt", "Pt", "Pt", "Pt", "Pt", "Pt", "Pt", "Pt", "Pt", "Pt", "Pt", "Pt", "Pt", "Pt", "Pt", "Pt", "Pt", "Pt", "Pt", "Pt", "Pt", "Pt", "Pt", "Pt", "Pt", "Pt", "Pt", "Pt", "Pt", "Pt"], "positions_angstrom": [[-1.817, 5.451, 5.555], [-1.817, 9.086, 5.555], [-1.817, 12.721, 5.555], [-5.452, 9.086, 5.555], [1.817, 5.451, 5.555], [1.817, 9.086, 5.555], [-0.0, 10.904, 5.5], [-3.635, 7.269, 5.5], [-3.635, 10.904, 5.5], [-3.635, 14.538, 5.5], [-0.0, 3.634, 5.5], [-0.0, 7.269, 5.5], [-3.635, 3.635, 8.036], [-3.635, 7.27, 8.036], [-3.635, 10.904, 8.036], [0.0, 0.0, 8.036], [0.0, 3.635, 8.036], [0.0, 7.27, 8.036], [-1.817, 5.452, 8.036], [-1.817, 9.087, 8.036], [-5.452, 5.452, 8.036], [-5.452, 9.087, 8.036], [1.817, 5.452, 8.036], [-1.817, 1.817, 8.036], [-1.787, 5.481, 10.629], [-1.783, 9.069, 10.628], [-5.487, 5.473, 10.63], [-5.484, 9.059, 10.629], [1.82, 5.498, 10.656], [-1.817, 1.772, 10.663], [-3.644, 3.643, 10.63], [-3.636, 7.27, 10.638], [-3.628, 10.89, 10.625], [0.003, -0.002, 10.644], [-0.007, 3.632, 10.623], [-0.007, 7.276, 10.653], [-3.638, 3.653, 13.042], [-3.636, 7.273, 13.057], [-3.633, 10.891, 13.037], [-7.321, 7.251, 13.522], [-0.0, 3.635, 13.025], [0.042, 7.299, 13.492], [-1.879, 5.448, 13.304], [-1.872, 9.131, 13.311], [-5.402, 5.408, 13.302], [-5.401, 9.091, 13.31], [1.798, 5.314, 13.233], [-1.802, 1.957, 13.287], [1.351, 14.511, 16.234], [2.909, 12.109, 16.252], [4.32, 9.565, 16.258], [-1.386, 14.445, 16.233], [0.137, 12.098, 16.247], [1.611, 9.705, 16.317], [3.197, 7.09, 15.598], [-2.583, 12.013, 16.279], [2.557, 16.952, 16.297], [4.038, 14.539, 15.569], [5.638, 11.886, 16.234], [-0.168, 16.865, 16.246], [1.215, 16.153, 18.567], [2.758, 13.763, 18.509], [4.255, 11.396, 18.576], [-1.542, 16.171, 18.552], [-0.031, 13.751, 18.558], [1.518, 11.354, 18.568], [3.004, 8.91, 18.57], [-2.852, 13.784, 18.478], [-1.234, 11.34, 18.583], [0.306, 8.892, 18.575], [5.378, 13.954, 17.882], [-0.324, 18.614, 18.602], [1.066, 17.836, 20.823], [2.58, 15.413, 20.823], [4.094, 12.99, 20.823], [5.609, 10.567, 20.823], [-0.146, 15.413, 20.823], [1.368, 12.99, 20.823], [2.883, 10.567, 20.823], [4.397, 8.144, 20.823], [-1.358, 12.99, 20.823], [0.157, 10.567, 20.823], [1.671, 8.144, 20.823], [3.186, 5.72, 20.823], [1.268, 14.605, 23.089], [2.782, 12.182, 23.089], [4.296, 9.759, 23.089], [-1.458, 14.605, 23.089], [0.056, 12.182, 23.089], [1.57, 9.759, 23.089], [3.085, 7.336, 23.089], [-2.67, 12.182, 23.089], [2.479, 17.029, 23.089], [3.994, 14.605, 23.089], [5.508, 12.182, 23.089], [-0.247, 17.029, 23.089]]}, "structure_relaxed_by_DFT": {"cell_angstrom": [[3.635, 7.269, 0.0], [-7.269, 7.269, 0.0], [0.0, 0.0, 28.589]], "elements": ["O", "O", "O", "O", "O", "O", "Sr", "Sr", "Sr", "Sr", "Sr", "Sr", "O", "O", "O", "O", "O", "O", "Sr", "Sr", "Sr", "Sr", "Sr", "Sr", "O", "O", "O", "O", "O", "O", "Sr", "Sr", "Sr", "Sr", "Sr", "Sr", "O", "O", "O", "O", "O", "O", "Sr", "Sr", "Sr", "Sr", "Sr", "Sr", "Pt", "Pt", "Pt", "Pt", "Pt", "Pt", "Pt", "Pt", "Pt", "Pt", "Pt", "Pt", "Pt", "Pt", "Pt", "Pt", "Pt", "Pt", "Pt", "Pt", "Pt", "Pt", "Pt", "Pt", "Pt", "Pt", "Pt", "Pt", "Pt", "Pt", "Pt", "Pt", "Pt", "Pt", "Pt", "Pt", "Pt", "Pt", "Pt", "Pt", "Pt", "Pt", "Pt", "Pt", "Pt", "Pt", "Pt", "Pt"], "positions_angstrom": [[-1.817, 5.451, 5.555], [-1.817, 9.086, 5.555], [-1.817, 12.721, 5.555], [-5.452, 9.086, 5.555], [1.817, 5.451, 5.555], [1.817, 9.086, 5.555], [-0.0, 10.904, 5.5], [-3.635, 7.269, 5.5], [-3.635, 10.904, 5.5], [-3.635, 14.538, 5.5], [-0.0, 3.634, 5.5], [-0.0, 7.269, 5.5], [-3.635, 3.635, 8.036], [-3.635, 7.27, 8.036], [-3.635, 10.904, 8.036], [0.0, 0.0, 8.036], [0.0, 3.635, 8.036], [0.0, 7.27, 8.036], [-1.817, 5.452, 8.036], [-1.817, 9.087, 8.036], [-5.452, 5.452, 8.036], [-5.452, 9.087, 8.036], [1.817, 5.452, 8.036], [-1.817, 1.817, 8.036], [-1.787, 5.487, 10.657], [-1.783, 9.073, 10.659], [-5.488, 5.478, 10.657], [-5.485, 9.064, 10.659], [1.82, 5.502, 10.667], [-1.819, 1.779, 10.683], [-3.641, 3.652, 10.603], [-3.636, 7.276, 10.612], [-3.627, 10.894, 10.597], [0.004, 0.004, 10.613], [-0.004, 3.638, 10.596], [-0.005, 7.282, 10.615], [-3.638, 3.67, 13.012], [-3.637, 7.281, 13.029], [-3.636, 10.895, 13.004], [-7.326, 7.273, 13.525], [-0.002, 3.651, 12.999], [0.057, 7.304, 13.507], [-1.871, 5.456, 13.252], [-1.871, 9.139, 13.258], [-5.401, 5.421, 13.25], [-5.4, 9.107, 13.261], [1.807, 5.336, 13.192], [-1.805, 1.961, 13.236], [1.383, 14.525, 16.185], [2.916, 12.09, 16.172], [4.345, 9.613, 16.199], [-1.369, 14.493, 16.183], [0.159, 12.117, 16.188], [1.637, 9.692, 16.252], [3.203, 7.153, 15.6], [-2.573, 12.066, 16.218], [2.586, 16.969, 16.231], [4.074, 14.524, 15.575], [5.633, 11.956, 16.16], [-0.14, 16.913, 16.194], [1.211, 16.16, 18.478], [2.778, 13.745, 18.419], [4.256, 11.375, 18.489], [-1.534, 16.17, 18.465], [-0.018, 13.758, 18.476], [1.516, 11.347, 18.481], [3.013, 8.912, 18.474], [-2.837, 13.776, 18.407], [-1.23, 11.343, 18.49], [0.297, 8.885, 18.474], [5.405, 13.927, 17.892], [-0.327, 18.61, 18.504], [1.052, 17.812, 20.714], [2.566, 15.388, 20.714], [4.081, 12.965, 20.714], [5.596, 10.542, 20.714], [-0.16, 15.388, 20.714], [1.355, 12.965, 20.714], [2.869, 10.542, 20.714], [4.384, 8.119, 20.714], [-1.371, 12.965, 20.714], [0.143, 10.542, 20.714], [1.658, 8.119, 20.714], [3.172, 5.696, 20.714], [1.254, 14.581, 22.981], [2.768, 12.158, 22.981], [4.283, 9.734, 22.981], [-1.472, 14.581, 22.981], [0.042, 12.158, 22.981], [1.557, 9.734, 22.981], [3.071, 7.311, 22.981], [-2.684, 12.158, 22.981], [2.466, 17.004, 22.981], [3.98, 14.581, 22.981], [5.494, 12.158, 22.981], [-0.26, 17.004, 22.981]]}, "notes_on_the_results": {"warnings": ["The ceramic's top, from which the height is taken, is at its highest O, and 0.36 Å above the bare face's. Of the atoms in its outer 1 Å, 2 of 6 O have risen by 0.41 to 0.42 Å and 1 of 6 O has sunk by 0.10 Å. The rest have kept their heights within 0.1 Å."]}, "run_times": ["search of a film's placings with PET-MAD (96 atoms): 68 s on 16 vCPUs (AMD EPYC).", "r²SCAN+rVV10 relaxation of a slab, 5 runs (48 to 96 atoms): 39 to 303 s each on 16 vCPUs (AMD EPYC).", "r²SCAN+rVV10 levels of a slab (96 atoms): 68 s on 16 vCPUs (AMD EPYC)."]}